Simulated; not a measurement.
{"formula": "MgCd2O3", "space_group": "Cc", "property": "orbital make-up of the electronic states", "method": {"name": "r²SCAN, with Löwdin's projections of the states", "program": "our DFT code", "known_error": "In our tests on 61 crystals, our DFT code and VASP agreed within 0.05 eV on a centre and 1 point on a share nine times in ten, but another choice of orbitals often changes a share by 10 to 60% of itself, and typically moves a centre by 0.1 eV, or by 0.3 for an early metal's d and 0.7 for a metal's p."}, "notes": ["Our DFT code projects the states on free atoms' orbitals, made orthogonal by Löwdin's method, and our own script averages over energy, so counts and shares are approximate.", "A shell's centre is the mean energy of the middle 80% of its filled states, over all its element's atoms, and its marks are the means around their 10% and 90% points. Its count includes its share of the bonds, so a formally empty shell has one too.", "What a shell has below the lowest energy that is counted, as in the 2s bands of N, O and F, is left out, so its count can be short.", "In our tests against measurement (in arXiv:1505.05245 and arXiv:2007.11150), r²SCAN put the d states of Zn and Cd 1.6 to 3.2 eV too high.", "Energies are from the valence-band top, and states are counted down to −12 eV, or −17 for Cd 4d. A shell may have gaps between its marks, so its centre is a mean and needn't be a level. Weight in a distant band can pull a mark far out, and the centre too.", "The shares of the highest filled and the lowest empty state are means over any states that are degenerate with them. Those within 0.3 eV can differ, since a flatter band nearby can outweigh that state.", "The remaining notes are on the crystal's structure and ground state.", "The gap of an oxide of Zn, Cd, In or tetravalent Sn in r²SCAN is often half the real one."], "caution": "Some of these results are doubtful; see the notes after them.", "values": {"filled_shells": {"Cd 4d": {"electrons_per_atom": 9.9, "centre_eV": -6.34, "lower_mark_eV": -6.8, "upper_mark_eV": -4.8}, "O 2p": {"electrons_per_atom": 5.4, "centre_eV": -1.7, "lower_mark_eV": -4.4, "upper_mark_eV": -0.4}}, "shares_within_0.3_eV_of_the_valence_band_top_percent": {"O 2p": 87, "Cd 4d": 11, "the rest": 2}, "shares_within_0.3_eV_of_the_conduction_band_bottom_percent": {"O 2p": 16, "the rest": 84}, "shares_of_the_highest_filled_state_percent": {"O 2p": 87, "Cd 4d": 11, "the rest": 2}, "shares_of_the_lowest_empty_state_percent": {"O 2p": 8, "the rest": 92}}, "structure": {"cell": {"a": 5.968, "b": 10.457, "c": 5.924, "beta": 108.53}, "sites": [["Mg", "4a", 0, 0.0795, 0], ["Cd", "4a", 0.0026, 0.2433, 0.4986], ["Cd", "4a", 0.4964, 0.0841, 0.4985], ["O", "4a", 0.1088, 0.0676, 0.3522], ["O", "4a", 0.1174, 0.2349, 0.8893], ["O", "4a", 0.1526, 0.4147, 0.3887]], "relaxed_in": "r²SCAN", "starting_structure": "a calculated one from the Alexandria database"}, "ground_state": {"method": "r²SCAN", "program": "our DFT code", "energy_above_hull_meV_per_atom": 108, "magnetic_order": "none"}, "notes_on_the_results": {"notes": ["The rest of the states lies in shells that aren't named, such as most elements' outer s, or in no orbital, as between the atoms. At the conduction-band bottom it is so large that the named shells are a poor description. Most metals' empty p shells aren't projected on, so their neighbours' counts and shares take in part of that weight.", "The remaining notes are on the crystal's structure and ground state.", "Another structure of this formula, one from Alexandria in space group Cmc2_1, lies 23 meV per atom below the crystal."]}, "run_times": {"this_property": ["Our DFT code, r²SCAN single point with density of states (12 atoms, 5×5×5 k-mesh, 1,210-point k-mesh for the density of states): 41 s on 16 vCPUs (AMD EPYC)."]}}